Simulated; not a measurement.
{"formula": "Zn2PN3", "space_group": "Cmc2_1", "property": "orbital make-up of the electronic states", "method": {"name": "r²SCAN, with Löwdin's projections of the states", "program": "our DFT code", "known_error": "In our tests on 61 crystals, our DFT code and VASP agreed within 0.05 eV on a centre and 1 point on a share nine times in ten, but another choice of orbitals often changes a share by 10 to 60% of itself, and typically moves a centre by 0.1 eV, or by 0.3 for an early metal's d and 0.7 for a metal's p."}, "notes": ["Our DFT code projects the states on free atoms' orbitals, made orthogonal by Löwdin's method, and our own script averages over energy, so counts and shares are approximate.", "A shell's centre is the mean energy of the middle 80% of its filled states, over all its element's atoms, and its marks are the means around their 10% and 90% points. Its count includes its share of the bonds, so a formally empty shell has one too.", "What a shell has below the lowest energy that is counted, as in the 2s bands of N, O and F, is left out, so its count can be short.", "In our tests against measurement (in arXiv:1505.05245 and arXiv:2007.11150), r²SCAN put the d states of Zn and Cd 1.6 to 3.2 eV too high.", "Energies are from the valence-band top, and states are counted down to −12 eV, or −17 for Zn 3d. A shell may have gaps between its marks, so its centre is a mean and needn't be a level. Weight in a distant band can pull a mark far out, and the centre too.", "The shares of the highest filled and the lowest empty state are means over any states that are degenerate with them. Those within 0.3 eV can differ, since a flatter band nearby can outweigh that state.", "The remaining notes are on the crystal's structure and ground state.", "The gap in r²SCAN is typically 20 to 30% too narrow, by our tests."], "caution": "Some of these results are doubtful; see the notes after them.", "values": {"filled_shells": {"Zn 3d": {"electrons_per_atom": 10.0, "centre_eV": -5.58, "lower_mark_eV": -6.6, "upper_mark_eV": -3.7}, "P 3p": {"electrons_per_atom": 1.4, "centre_eV": -6.54, "lower_mark_eV": -9.6, "upper_mark_eV": -2.7}, "N 2p": {"electrons_per_atom": 4.6, "centre_eV": -3.85, "lower_mark_eV": -7.9, "upper_mark_eV": -0.8}}, "shares_within_0.3_eV_of_the_valence_band_top_percent": {"N 2p": 85, "Zn 3d": 11, "the rest": 4}, "shares_within_0.3_eV_of_the_conduction_band_bottom_percent": {"N 2p": 5, "the rest": 95}, "shares_of_the_highest_filled_state_percent": {"N 2p": 85, "Zn 3d": 11, "the rest": 3}, "shares_of_the_lowest_empty_state_percent": {"N 2p": 2, "the rest": 98}}, "structure": {"cell": {"a": 9.329, "b": 5.448, "c": 4.931}, "sites": [["Zn", "8b", 0.1649, 0.1593, 0], ["P", "4a", 0, 0.3401, 0.4871], ["N", "4a", 0, 0.3811, 0.8335], ["N", "8b", 0.1445, 0.1958, 0.4043]], "relaxed_in": "r²SCAN", "starting_structure": "a calculated one from the Materials Project"}, "ground_state": {"method": "r²SCAN", "program": "our DFT code", "energy_above_hull_meV_per_atom": 0, "magnetic_order": "none"}, "notes_on_the_results": {"notes": ["The rest of the states lies in shells that aren't named, such as most elements' outer s, or in no orbital, as between the atoms. At the conduction-band bottom it is so large that the named shells are a poor description. Most metals' empty p shells aren't projected on, so their neighbours' counts and shares take in part of that weight."]}, "run_times": {"this_property": ["Our DFT code, r²SCAN single point with density of states (12 atoms, 180 k-points, 1,584-point k-mesh for the density of states): 14 s on 16 vCPUs (AMD EPYC)."]}}